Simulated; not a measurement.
{"formula": "K2S5", "space_group": "P2_12_12_1", "property": "relaxed structure and formation energy", "method": {"name": "r²SCAN+rVV10", "program": "dft", "known_error": "On compounds with a large volume per atom in our tests, it missed measured formation enthalpies by 0.06 eV per atom and volumes by 1.7% on average. Its competing phases and elements may have used one too. Put on one zero, their energies agreed within 0.13 meV per atom in nine of ten, but about one magnetic run in fifty ended in another state."}, "notes": ["The hull is built from a list of measured and predicted phases of these elements, in the same method. Most of those were relaxed by a learned potential and then loosely by DFT, which in a few left the potential's cell as it was.", "A label such as K1 counts that element's sites, in the structure's order.", "The formation energy is relative to bcc K and orthorhombic S₈.", "The gap in r²SCAN+rVV10 is typically 20 to 30% too narrow, by our tests."], "caution": "Some of these results are doubtful; see the notes after them.", "values": {"formation_energy_eV_per_atom": -0.723, "energy_above_hull_meV_per_atom": 0, "cohesive_energy_eV_per_atom": 3.18, "band_gap_eV": 1.92, "gap_is_direct": false, "least_direct_gap_eV": 2.0, "density_g_per_cm3": 2.23, "volume_Å3_per_atom": 25.4, "magnetic_order": "none", "dimensions_of_bonding": 3, "is_polar": false, "nearest_neighbours_Å": {"S–S": 2.05, "K–S": 3.16}, "neighbours": {"K1": "10 S at 3.16 to 3.49 Å [1 more S at 3.89 Å]", "K2": "10 S at 3.26 to 3.71 Å [1 more S at 3.89 Å]", "S1": "1 S at 2.06 Å and 5 K at 3.16 to 3.43 Å", "S2": "2 S at 2.08 Å (107° apart) and 1 K at 3.43 Å", "S3 and S5": "2 S at 2.05 to 2.08 Å (110° apart) and 4 K at 3.28 to 3.71 Å", "S4": "1 S at 2.05 Å and 6 K at 3.26 to 3.59 Å"}, "shortest_distances_of_other_pairs_Å": {"K–K": 3.86}, "lowest_mixture_of_other_formulas": [{"formula": "KS3", "space_group": "P2_1/c", "share_of_atoms": 0.762, "formation_energy_eV_per_atom": -0.631, "structure_is_from": "the Materials Project"}, {"formula": "K2S3", "space_group": "Cmc2_1", "share_of_atoms": 0.238, "formation_energy_eV_per_atom": -0.972, "structure_is_from": "the Materials Project"}], "energy_above_that_mixture_meV_per_atom": -11}, "measured": ["Measured: density 2.128 g/cm³.", "Measured: formation enthalpy -469 kJ/mol (powder, 298.15 K, National Bureau of Standards selected value from evaluated thermochemical measurements).", "Measured: formation enthalpy -469 kJ/mol (at 298 K, from a table of recommended values).", "Measured: volume 26.66 Å³/atom (diffraction)."], "structure": {"cell": {"a": 6.388, "b": 6.597, "c": 16.879}, "sites": [["K", "4a", 0.0832, 0.2466, 0.1611], ["K", "4a", 0.1148, 0.4155, 0.512], ["S", "4a", 0.0548, 0.7497, 0.159], ["S", "4a", 0.055, 0.6137, 0.801], ["S", "4a", 0.0744, 0.363, 0.8754], ["S", "4a", 0.087, 0.9175, 0.5216], ["S", "4a", 0.2462, 0.838, 0.8488]], "relaxed_in": "r²SCAN+rVV10", "before_relaxation": {"source": "a calculated one from the Materials Project", "space_group": "P2_12_12_1", "cell": {"a": 6.489, "b": 6.64, "c": 17.422}, "sites": [["K", "4a", 0.0862, 0.2291, 0.1665], ["K", "4a", 0.1244, 0.415, 0.5104], ["S", "4a", 0.0474, 0.7294, 0.1557], ["S", "4a", 0.0563, 0.6401, 0.8051], ["S", "4a", 0.0754, 0.3814, 0.8709], ["S", "4a", 0.0875, 0.9141, 0.5293], ["S", "4a", 0.2452, 0.8572, 0.8543]]}}, "notes_on_the_results": {"notes": ["DFT reaches this structure both by itself and after a learned potential has taken the relaxation's first steps. No distortion of lower symmetry was looked for, except any that an order of spins or orbitals brings, so the crystal may be unstable against one.", "Only estimates put some other structures of this formula higher, so one may still be lower. They rest partly on a stored DFT result in the DFT code's r²SCAN, shifted by a fit to the scale of the DFT code's r²SCAN+rVV10, and partly on a structure that a learned potential relaxed, and DFT didn't.", "No moments survive from a start with parallel spins.", "The band gap is indirect, from the zone-boundary point k = (0, 0.5, 0.5) to a point near k = (0, 0.23, 0). The least direct gap lies at a point near k = (0, 0.33, 0). Here k is in the reciprocal axes of the conventional cell."]}, "run_times": {"relaxation_and_ground_state": ["The learned potential PET-MAD, first guess at the structure, which DFT may not use (28 atoms): 11 s on 4 vCPUs (AMD EPYC).", "r²SCAN+rVV10 single point, 3 runs (28 atoms): from 52 s (60 k-points) to 3.9 min (18 k-points, spin-polarised) on 4 vCPUs, summing to 6.0 min.", "r²SCAN+rVV10 relaxation (28 atoms, 18 k-points, 7 steps): 61 s on 4 vCPUs (Intel Xeon 6975P-C).", "r²SCAN+rVV10 relaxation (28 atoms, 12 k-points, 5 steps): 25 s on 16 vCPUs (Intel Xeon).", "r²SCAN+rVV10 single point with band energies, 2 runs (28 atoms, 18 k-points): 22 s (bands at 12 k-points) and 1.7 min (bands at 38 k-points) on 4 vCPUs.", "Together these used 43 vCPU-minutes."]}}